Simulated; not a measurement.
{"formula": "Mg5Au", "space_group": "P-62m", "property": "Bader charges", "method": {"name": "r²SCAN, with Bader's analysis of the density", "program": "our DFT code", "known_error": "In our tests on over 100 crystals, our DFT code's and VASP's mean charges of an element differed by 0.01 e in the median, and by about 0.3 e at most, in perchlorates, where our DFT code's match a calculation with all the electrons."}, "notes": ["Sites are numbered by element in the order of the structure's list, and are given only where an element's atoms differ by 0.05 e or more.", "A Bader charge is not an oxidation state: in a salt it's usually smaller, and in an alloy it also counts how the atoms share the space.", "Our own script averages the atoms' charges, and gives any maximum of the density on a bond between two like atoms of a non-metal or metalloid to those atoms.", "Electrons between the atoms, as in an electride, count as an atom's unless the density has a maximum there.", "The values leave out spin–orbit coupling."], "values": {"mean_charges_e": {"Mg": 1.3, "Au": -4.1}, "charges_of_unlike_sites_e": {"Mg1": 1.36, "Mg2": 1.26}, "mean_basin_volumes_Å3": {"Mg": 8.8, "Au": 53.1}, "electrons_outside_the_atoms_per_formula_unit": 2.39}, "structure": {"cell": {"a": 5.314, "c": 4.87}, "sites": [["Mg", "2c", "1/3", "2/3", 0], ["Mg", "3g", 0.3164, 0, 0.5], ["Au", "1a", 0, 0, 0]], "relaxed_in": "r²SCAN", "starting_structure": "a calculated one from the Open Quantum Materials Database"}, "ground_state": {"method": "r²SCAN", "program": "our DFT code", "energy_above_hull_meV_per_atom": 67, "magnetic_order": "none"}, "notes_on_the_results": {"notes": ["The density has maxima away from the nuclei, whose 2.39 electrons per formula unit belong to no atom.", "The basins leave out 19% of the cell, where the density is under 0.001 electrons per bohr³ or belongs to no atom."]}, "run_times": {"this_property": ["Our DFT code, r²SCAN single point with Bader charges (6 atoms, 10×10×10 k-mesh): 20 s on 4 vCPUs (AMD EPYC)."]}}